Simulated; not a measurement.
{"formula": "Rb3BrF2", "space_group": "Immm", "property": "effective masses", "method": {"name": "r²SCAN+rVV10 without spin–orbit coupling or phonons, as the bare bands' conductivity masses, averaged over each edge's carriers at 300 K", "program": "The DFT code and BoltzTraP2 26.3.1", "known_error": "In our tests against HSE06 with spin–orbit coupling, r²SCAN's mean masses were 8% off for the electrons of 12 semiconductors and 13% off for the holes of nine, which were mostly too light."}, "notes": ["A carrier's mass is the harmonic mean over directions.", "The distance to the next band is the least at one k-point, among the states within 0.1 eV of the edge.", "Values are capped at 50 mₑ. A heavier mass is only rough, and the interpolation's noise can make it far too light.", "The remaining notes are on the crystal's structure and ground state.", "The gap of a halide in r²SCAN+rVV10 is typically 25 to 35% too narrow, by our tests."], "values": {"electron_mass_mₑ": 0.46, "electron_masses_by_direction_mₑ": {"along b": 0.42, "along a": 0.45, "along c": 0.51}, "electron_density_of_states_mass_mₑ": 0.45, "effective_density_of_conduction_states_at_300_K_per_cm3": 7.6e+18, "conduction_bottom_at": "Γ", "distance_to_the_next_conduction_band_eV": 1.67, "hole_mass_mₑ": 2.2, "hole_masses_by_direction_mₑ": {"along a": 0.84, "along b": 6.6, "along c": "over 50"}, "hole_density_of_states_mass_mₑ": 4.5, "effective_density_of_valence_states_at_300_K_per_cm3": 2.4e+20, "valence_top_at": "Γ", "distance_to_the_next_valence_band_eV": 0.18}, "structure": {"cell": {"a": 4.427, "b": 5.507, "c": 14.106}, "sites": [["Rb", "2a", 0, 0, 0], ["Rb", "4j", 0.5, 0, 0.3007], ["Br", "2c", 0.5, 0.5, 0], ["F", "4i", 0, 0, 0.1898]], "relaxed_in": "r²SCAN+rVV10", "starting_structure": "a calculated one from the Alexandria database"}, "ground_state": {"method": "r²SCAN+rVV10", "program": "dft", "energy_above_hull_meV_per_atom": 27, "magnetic_order": "none"}, "notes_on_the_results": {"notes": ["Holes, whose edge lies at Γ: 0.84 mₑ along a, 6.60 along b and 210 along c, with a harmonic mean of 2.24. Their density-of-states mass, with all bands and valleys, is 4.49 mₑ. At the edge's own wavevector, the next band lies 0.27 eV lower. Among the states within 0.1 eV of the edge, that vertical distance falls to about 0.18 eV."]}, "run_times": {"this_property": ["r²SCAN+rVV10 single point with band energies, 2 runs (6 atoms, 48 k-points): 18 s (bands at 31 k-points) and 22 s (bands at 65 k-points) on 4 vCPUs (Intel Xeon).", "r²SCAN+rVV10 single point with band energies, 4 runs (6 atoms, 48 k-points): from 5 s to 13 s (both of those: bands at 320 k-points) on 16 vCPUs (Intel Xeon), summing to 37 s.", "BoltzTraP2, band interpolation and Boltzmann transport (6 atoms, 4 bands, 465 irreducible k-points): 15 s on 4 vCPUs (AMD EPYC).", "Together these used 14 vCPU-minutes."]}}